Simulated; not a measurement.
{"material": "amorphous Si₆₁Zr₂₁Ge₁₈ oxide", "nominal_atomic_percent": {"Ge": 6.0, "O": 66.67, "Si": 20.33, "Zr": 7.0}, "how_its_cells_were_made": "The learned potential PET-MAD-S 1.6 cooled 6 melts of about 100 atoms (starting temperature 3800 to 4200 K) at 84 to 93 K/ps, with its pressure corrected to DFT's, to 45% of their starting temperature, and then to 300 K in a few ps. VASP, in r²SCAN+rVV10 without spin, then relaxed each glass's atoms and volume at 0 K. Springs kept the hot anions from pairing. So fast a quench leaves more disorder than a real glass has, and the composition may really crystallise or unmix.", "cell": "Number 4 of 6. One cell's values scatter about the glass's.", "atoms_in_the_cell": {"Ge": 6, "O": 66, "Si": 20, "Zr": 7}, "structure": {"method": "A learned potential's quench, last relaxed in r²SCAN+rVV10 by our DFT code.", "cubic_cell_side_angstrom": 11.316, "positions_angstrom": {"Ge": [[0.58, 8.02, 2.57], [3.71, 5.05, 2.52], [10.83, 10.99, 2.9], [0.29, 3.01, 7.26], [4.04, 8.61, 10.81], [3.6, 0.89, 6.77]], "O": [[5.21, 5.95, 2.51], [0.02, 7.29, 8.32], [6.96, 7.1, 0.8], [7.61, 6.37, 3.25], [8.69, 4.21, 5.42], [6.09, 8.58, 2.72], [9.91, 6.02, 10.17], [7.39, 0.58, 11.19], [5.09, 8.78, 5.06], [2.7, 9.58, 5.82], [6.67, 5.03, 10.03], [0.63, 3.56, 5.64], [4.95, 0.37, 10.06], [7.48, 8.01, 9.73], [3.03, 9.92, 10.26], [0.62, 11.26, 0.02], [10.81, 7.08, 3.61], [9.73, 10.42, 4.07], [6.14, 4.09, 7.65], [6.36, 2.5, 9.74], [5.43, 2.0, 0.84], [2.52, 0.89, 1.6], [4.17, 4.1, 9.37], [1.71, 3.35, 8.24], [8.16, 9.5, 0.41], [4.85, 11.15, 6.11], [11.03, 1.4, 7.49], [2.03, 8.42, 3.45], [9.5, 10.68, 6.7], [9.06, 8.32, 5.43], [1.34, 6.28, 10.37], [8.47, 5.95, 7.45], [0.89, 6.68, 1.54], [2.64, 1.42, 5.46], [1.61, 2.97, 3.18], [4.46, 7.35, 9.68], [9.54, 11.27, 1.33], [0.68, 2.5, 0.69], [3.04, 7.78, 0.64], [0.34, 8.36, 5.65], [3.64, 4.6, 6.83], [11.01, 8.36, 10.67], [7.03, 11.11, 2.37], [4.13, 2.23, 7.71], [0.49, 10.26, 7.98], [3.02, 11.23, 8.1], [2.95, 5.16, 0.94], [10.79, 4.07, 2.69], [10.26, 4.07, 7.66], [4.67, 9.04, 7.7], [11.15, 9.46, 1.92], [9.79, 11.08, 9.32], [6.9, 3.17, 2.8], [10.85, 1.41, 2.88], [5.35, 6.53, 7.33], [1.14, 10.92, 3.85], [7.35, 10.36, 5.11], [5.72, 4.91, 5.18], [3.63, 10.58, 3.61], [4.2, 3.35, 2.73], [5.1, 1.21, 3.41], [2.78, 7.32, 7.64], [5.58, 9.23, 0.0], [2.54, 5.45, 3.75], [10.51, 5.96, 5.74], [2.53, 1.3, 10.31]], "Si": [[10.51, 11.21, 7.86], [6.43, 7.06, 2.37], [3.41, 0.09, 9.67], [10.4, 7.5, 5.15], [5.55, 2.4, 2.4], [5.81, 3.92, 9.24], [1.6, 1.18, 0.31], [4.38, 9.57, 6.21], [6.02, 1.34, 10.8], [0.26, 2.71, 2.25], [3.3, 3.59, 8.07], [7.0, 8.45, 11.21], [7.94, 11.01, 1.11], [8.87, 9.99, 5.37], [4.3, 7.5, 8.08], [5.21, 5.04, 6.69], [11.22, 6.95, 9.89], [2.09, 6.46, 0.47], [2.32, 9.82, 4.19], [9.45, 5.0, 6.61]], "Zr": [[1.23, 8.55, 7.37], [5.84, 10.27, 3.81], [0.7, 4.76, 4.12], [7.31, 4.63, 4.08], [8.12, 6.18, 9.37], [3.01, 1.37, 3.46], [10.38, 10.18, 10.98]]}}, "density": {"method": "The volume that VASP's r²SCAN+rVV10 gave after the learned potential's quench.", "known_error": "It was 4% from the measured density (root mean square) in 45 oxide glasses and dense films.", "g_per_cm3": 3.09}, "thermal_conductivity": {"method": "Calculated by the harmonic theory of Allen and Feldman, in r²SCAN+rVV10 without spin, by our plane-wave PAW DFT code. That relaxed the cell's atoms again at its volume, to 0.003 eV/Å, and found its force constants by perturbation theory, at 500 eV and Γ. They were interpolated to 4×4×4 wavevectors, with the long-ranged forces of the Born charges. A mode's diffusivity sums its couplings to the others by the heat flux, and we gave that sum's delta function a Gaussian's standard deviation of 1.4 meV, which is four spacings of the lower half of the modes. The modes have Bose–Einstein statistics, and the structure is frozen at every temperature. Anharmonicity, the long free paths of sound waves, any electrons' heat and a film's interfaces are left out.", "known_error": "It usually reads low, and it failed its check on films. For about 55 bulk oxide glasses at room temperature, it gave a median 0.8 of the measured value, and 0.65 to 1.1 for eight in ten. About a quarter of those were measured as diffusivities, which we multiplied by our own heat capacities. For 19 oxide and nitride films the median was 0.8 too, but that range was 0.5 to 1.6, and it predicted the changes between one laboratory's films no better than assuming none. In–Zn and In–Ga–Zn oxides read 0.45 to 0.75, and no oxide of Hf or Zr could be checked. Other temperatures are nearly unchecked, and the cold values can be much lower still, as Si₃N₄'s was at 100 K.", "at_300_k_w_per_m_k": 0.609, "along_x_y_and_z_at_300_k_w_per_m_k": [0.537, 0.657, 0.633], "by_temperature_w_per_m_k": {"100 K": 0.351, "150 K": 0.455, "200 K": 0.522, "250 K": 0.571, "300 K": 0.609, "400 K": 0.663, "500 K": 0.698, "600 K": 0.722}}, "dielectric_response": {"method": "Perturbation theory in r²SCAN+rVV10 by our DFT code, on a shifted 2×2×2 mesh, with the ions' part from the harmonic modes at Γ. One soft mode can dominate that part in a cell.", "known_error": "These weren't themselves checked against measurements. In 356 oxide cells both constants were a median 2% above those of a method in VASP, whose static constant erred by about 25% against measured oxides. That one was 1.6 to 1.8 times too high for five of nine films with much La or Zr, and only 0.4 to 0.6 of the four highest measured constants, those of Nb₂O₅, SrTa₂O₆, LaLuO₃ and a bismuth borate.", "electronic_dielectric_constant": 2.62, "static_dielectric_constant": 6.31, "mean_born_charges_e": {"Ge": 3.4, "O": -1.78, "Si": 3.34, "Zr": 4.33}}, "run_times": ["r²SCAN+rVV10 relaxation, perturbation theory with a field and Allen–Feldman sums in our DFT code (99 atoms): 535 s on 16 vCPUs (AMD EPYC)."]}